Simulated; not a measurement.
{"formula": "Co2CuSi2", "space_group": "P4/mbm", "property": "Bader charges", "method": {"name": "r²SCAN, with Bader's analysis of the density", "program": "our DFT code", "known_error": "In our tests on over 100 crystals, our DFT code's and VASP's mean charges of an element differed by 0.01 e in the median, and by about 0.3 e at most, in perchlorates, where our DFT code's match a calculation with all the electrons."}, "notes": ["A Bader charge is not an oxidation state: in a salt it's usually smaller, and in an alloy it also counts how the atoms share the space.", "Our own script averages the atoms' charges, and gives any maximum of the density on a bond between two like atoms of a non-metal or metalloid to those atoms.", "Electrons between the atoms, as in an electride, count as an atom's unless the density has a maximum there.", "The remaining notes are on the crystal's structure and ground state.", "r²SCAN puts the magnetic metals Cr, Fe and Co too low in energy beside many of their compounds, so one that has been made can seem unstable, most of all where that element is among its competing phases."], "caution": "The crystal's structure or ground state is in some doubt; see the notes after the results.", "values": {"mean_charges_e": {"Co": -0.54, "Cu": 0.15, "Si": 0.47}, "mean_basin_volumes_Å3": {"Co": 11.4, "Cu": 11.4, "Si": 10.5}}, "structure": {"cell": {"a": 6.545, "c": 2.574}, "sites": [["Co", "4g", 0.1464, 0.6464, 0], ["Cu", "2b", 0, 0, 0.5], ["Si", "4h", 0.3518, 0.8518, 0.5]], "relaxed_in": "r²SCAN", "starting_structure": "a calculated one from the Alexandria database"}, "ground_state": {"method": "r²SCAN", "program": "our DFT code", "energy_above_hull_meV_per_atom": 91, "magnetic_order": "antiferromagnetic", "kind_of_order_is_decided_in_this_method": false}, "notes_on_the_results": {"notes": ["The remaining notes are on the crystal's structure and ground state.", "The magnetic order is undecided, since the lowest states are too close to rank with confidence. DFT often gives a metal weak moments that the real one lacks, so this one's may not be real."]}, "run_times": {"this_property": ["Our DFT code, r²SCAN single point with Bader charges (10 atoms, 792 k-points, spin-polarised): 42 s on 16 vCPUs (AMD EPYC)."]}}